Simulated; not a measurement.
{"formula": "PbTi(BO3)2", "space_group": "R-3", "property": "relaxed structure and formation energy", "method": {"name": "r²SCAN", "program": "dft", "known_error": "On oxides and halides in our tests, it missed measured formation enthalpies by 0.07 eV per atom and volumes by 1% on average. Its competing phases and elements may have used any of our builds. Put on one zero, their energies agreed within 0.13 meV per atom in nine of ten, but about one magnetic run in fifty ended in another state."}, "notes": ["A learned potential took the relaxation's first steps, and DFT finished it. No distortion of lower symmetry was looked for, except any that an order of spins or orbitals brings, so the crystal may be unstable against one.", "The values with spin–orbit coupling rest on a further run, with no atom moved. All the others leave it out. In our tests on four compounds of Pb, formation energies lay 0.12 eV per atom below measured enthalpies on average without the coupling, and 0.03 below with it.", "The hull is built from a list of measured and predicted phases of these elements, in the same method. Most of those were relaxed by a learned potential and then loosely by DFT, which in a few left the potential's cell as it was.", "In our tests the cohesive energies of 22 transition metals missed by 0.4 eV per atom on average, and a compound carries its elements' errors in proportion.", "Without spin–orbit coupling, which lowers free atoms of Tl, Pb, Bi and Po, the cohesive energy is too high.", "Our list of phases has no other structure of this formula, so none was compared.", "The gap in r²SCAN is typically 20 to 30% too narrow, by our tests."], "values": {"formation_energy_eV_per_atom": -2.58, "energy_above_hull_meV_per_atom": 12, "cohesive_energy_eV_per_atom": 6.27, "band_gap_eV": 2.82, "gap_is_direct": false, "least_direct_gap_eV": 2.87, "density_g_per_cm3": 5.42, "volume_Å3_per_atom": 11.41, "magnetic_order": "none", "formation_energy_with_spin_orbit_eV_per_atom": -2.544, "band_gap_with_spin_orbit_eV": 2.8, "least_direct_gap_with_spin_orbit_eV": 2.86, "dimensions_of_bonding": 3, "is_polar": false, "nearest_neighbours_Å": {"B–O": 1.37, "Ti–O": 1.96, "Pb–O": 2.59}, "neighbours": {"Pb": "6 O at 2.59 Å [PbO₆ octahedron]", "Ti": "6 O at 1.96 Å [TiO₆ octahedron]", "B": "3 O at 1.37 Å", "O": "1 B at 1.37 Å, 1 Ti at 1.96 Å (B–O–Ti 132°) and 1 Pb at 2.59 Å"}, "shortest_distances_of_other_pairs_Å": {"Pb–Ti": 3.93}, "lowest_mixture_of_other_formulas": [{"formula": "PbB4O7", "space_group": "Pmn2_1", "share_of_atoms": 0.6, "formation_energy_eV_per_atom": -2.424, "structure_is_from": "the Materials Project"}, {"formula": "PbTi3O7", "space_group": "P2_1/m", "share_of_atoms": 0.275, "formation_energy_eV_per_atom": -2.979, "structure_is_from": "the Materials Project"}, {"formula": "PbTiO3", "space_group": "P4mm", "share_of_atoms": 0.125, "formation_energy_eV_per_atom": -2.544, "structure_is_from": "the Materials Project"}], "energy_above_that_mixture_meV_per_atom": 12}, "structure": {"cell": {"a": 4.936, "c": 16.221}, "sites": [["Pb", "3a", 0, 0, 0], ["Ti", "3b", 0, 0, 0.5], ["B", "6c", 0, 0, 0.2349], ["O", "18f", 0.0262, 0.432, 0.9039]], "relaxed_in": "r²SCAN", "before_relaxation": {"source": "a calculated one, made by putting other elements into a structure from the Materials Project or the Crystallography Open Database and relaxing it with the learned potential PET-OMat", "space_group": "R-3", "cell": {"a": 4.971, "c": 16.528}, "sites": [["Pb", "3a", 0, 0, 0], ["Ti", "3b", 0, 0, 0.5], ["B", "6c", 0, 0, 0.2342], ["O", "18f", 0.0268, 0.4302, 0.9032]]}}, "notes_on_the_results": {"notes": ["Through its 6 O, Pb shares corners with 6 Ti and 6 B. Through its 6 O, Ti shares corners with 6 Pb and 6 B. Through its 3 O, B shares corners with 3 Pb and 3 Ti.", "The formation energy is relative to fcc Pb, ω-Ti (lower in r²SCAN than its usual form), α-rhombohedral B and O₂ molecules.", "No moments survive from a start with parallel spins.", "The band gap is indirect, from a point near k = (0.07, 0.09, 0.11) to the zone-boundary point k = (0, 0, 1.5). The least direct gap lies at Γ. Here k is in the reciprocal axes of the conventional cell."]}, "run_times": {"relaxation_and_ground_state": ["The learned potential PET-MAD, first guess at the structure, which DFT may not use (10 atoms): 13 s on 4 vCPUs (AMD EPYC).", "r²SCAN single point, 2 runs (10 atoms): 5 s (4×4×4 k-mesh) and 11 s (98 k-points, spin-polarised) on 4 vCPUs.", "r²SCAN relaxation (10 atoms, 98 k-points, 7 steps): 6 s on 4 vCPUs (AMD EPYC 9R45).", "r²SCAN relaxation (10 atoms, 432 k-points, 2 steps): 6 s on 16 vCPUs (AMD EPYC).", "r²SCAN single point with band energies, 2 runs (10 atoms, 98 k-points): 6 s (bands at 140 k-points) and 6 s (bands at 32 k-points) on 4 vCPUs (Intel Xeon).", "r²SCAN+SOC single point with band energies (10 atoms, 4×4×4 k-mesh, bands at 8 k-points): 10 s on 4 vCPUs (AMD EPYC).", "Together these used 5.4 vCPU-minutes."]}}